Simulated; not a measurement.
{"material": "Cmcm NbB(010) on Pm-3n W(100)", "family": "joints between two conductors", "design": {"substrate": "W Pm-3n", "film": "NbB", "fit": 1}, "method": "One abrupt interface between two stoichiometric slabs in vacuum, at 0 K, with the film strained to the substrate. Indices are on the axes of each space group's standard setting. Each crystal was relaxed beforehand in r²SCAN+rVV10 in VASP. The learned potential PET-MAD ranked its faces and endings, and with D3 chose the arrangement, and but for magnetic metals and some other magnets set the film's thinning and inner displacements and each slab's far face, which DFT holds as they are. r²SCAN+rVV10 in our DFT code (PAW, 480 eV, dipole correction) relaxed up to 6 Å on each side of the interface, and the same atoms of each slab alone, for up to three pairs of endings. The values are those of the pair with the highest work of separation less the cost of its two cuts, which is the potential's less what the bare slabs gain in DFT.", "check_against_measurements": {"summary": "The works were compared with published values for 30 pairs. The 6 pairs of solid elements, whose values rest on estimated surface energies, were 0.27 J/m² off (root mean square), but the 24 of a metal on a carbide, nitride or boride, mostly measured as liquid drops and then raised by 28% (the median by which the solid metals' calculated surface energies exceed their liquids' measured surface tensions), were 1.3 J/m² too high on average, and their differences hardly beat predicting none (1.15 against 1.26 J/m²). The work functions of 41 faces, nearly all of elements, were 0.31 eV off, and 0.11 eV too low on average. Works between other compounds, and the distance, are unchecked. About a fifth of the library was added after this comparison: most of its magnets, ordered alloys and semimetals, every crystal of over 24 atoms, and those with Pr, Nd or a noble gas.", "properties": {"work of separation": {"bar": "missed, with an error in a change of 1.18 J/m², against a bar of 0.45 and 1.44 for predicting no change", "least_change_taken_as_resolved": "1.45 J/m²"}, "contact potential": {"bar": "missed, with an error in a change of 0.41 eV, against a bar of 0.30 and 0.82 for predicting no change", "least_change_taken_as_resolved": "0.45 eV"}}}, "warnings": ["Nothing tests how far the two crystals would react in time, or whether this interface could be grown. Other faces, endings or oxygen contents can give very different values."], "substrate": {"formula": "W", "space_group": "Pm-3n", "lattice_lengths_A": [5.037, 5.037, 5.037], "face": "(100)", "cells_in_the_ending": 1, "outer_planes_before_relaxing": "W, W₃ at 1.3 Å, W at 2.5 Å", "bare_work_function_eV": 4.38}, "film": {"formula": "NbB", "space_group": "Cmcm", "lattice_lengths_A": [3.292, 8.725, 3.164], "face": "(010)", "cells_in_the_ending": 1, "outer_planes_before_relaxing": "Nb, B at 0.8 Å, B at 1.8 Å, Nb at 2.5 Å", "on_the_relaxed_bare_face": "each element's outermost atom lies at a depth of 0.0 Å for Nb and 0.8 Å for B", "note": "The lattice lengths are the unstrained crystal's, and the bare levels the strained film's.", "bare_work_function_eV": 4.21}, "fit": "5 cells of NbB(010) on 2 of W(100), with [201] along [011], in 50.7 Å² and 100 atoms; the film is strained by +0.7% and −3.2% in the plane and +0.9% along its normal", "values": {"work_of_separation_J_per_m2": 5.0, "shortest_distance_across_A": 2.36, "contact_potential_eV": -0.18}, "standard_errors": {"work_of_separation_J_per_m2": 0.02, "contact_potential_eV": 0.37, "shortest_distance_across_A": 0.09}, "definitions": {"work_of_separation_J_per_m2": "The energy to part the interface into two relaxed slabs, with the film still strained.", "shortest_distance_across_A": "The shortest distance between an atom of the substrate and one of the film.", "contact_potential_eV": "The film's work function less the substrate's, on the bare faces that join.", "standard_errors": "Rough allowances for tied endings, a field in a slab, charge in r²SCAN's bands or a semimetal's gap on the k-mesh. They aren't statistical, and leave out the method's own error."}, "search": ["the learned potential PET-MAD, with D3's dispersion, relaxed 32 placings of 2 pairs of endings, and has a work of separation of 5.36 J/m² for this one", "W ends, before relaxing and in one cell of its face, in W, W₃ at 1.3 Å, W at 2.5 Å", "NbB ends, before relaxing and in one cell of its face, in Nb, B at 0.8 Å, B at 1.8 Å, Nb at 2.5 Å"], "other_endings": ["in the same DFT with W ending in W₃, W at 1.3 Å, W₃ at 2.5 Å, which ranks 0.08 J/m² behind: contact potential −0.92 eV and work of separation 4.96 J/m², with a bare work function of 5.13 eV for W and Nb–W nearest across (its joined cell's furthest atom, of W, moved 0.33 Å)", "another pair of endings ties with the first, in this ranking or in the potential's alone, so its values could have come first"], "bonding": "shortest distance across 2.36 Å (B–W, the film's atom first); contacts within 1.17 times their covalent radii and 0.7 Å of both atoms' shortest: B–W 3.9 per nm² at 2.36 Å, Nb–W 33.5 per nm² at 2.63–3.27 Å", "structure": {"cell_A": [[5.037, 5.037, 0.0], [-5.037, 5.037, 0.0], [0.0, 0.0, 38.4]], "symbols": "W W W W W W W W W W W W W W W W W W W W W W W W W W W W W W W W W W W W W W W W Nb B B Nb Nb B B Nb Nb B B Nb Nb B B Nb Nb B B Nb Nb B B Nb Nb B B Nb Nb B B Nb Nb B B Nb Nb B B Nb Nb B B Nb Nb B B Nb Nb B B Nb Nb B B Nb Nb B B Nb", "substrate_atoms": 40, "positions_from_the_learned_potential_A": [[-2.52, 7.56, 7.22], [-3.77, 5.03, 7.34], [-1.25, 5.04, 7.34], [-0.0, 2.52, 8.2], [-5.03, 5.04, 9.67], [-2.52, 6.3, 9.67], [2.52, 3.77, 9.67], [0.0, 2.52, 10.84], [2.52, 2.52, 12.14], [-3.78, 5.04, 12.14], [-1.26, 5.04, 12.14], [-0.01, 2.55, 13.41], [5.03, 5.04, 14.51], [-2.5, 6.29, 14.6], [2.5, 3.78, 14.6], [-0.07, 2.53, 15.96], [2.51, 2.52, 17.1], [-3.7, 4.93, 16.8], [-1.24, 5.12, 17.29], [0.37, 1.62, 18.37], [-2.52, 2.52, 7.22], [1.27, 5.03, 7.34], [3.79, 5.04, 7.34], [-0.0, 7.55, 8.2], [0.0, 5.04, 9.67], [2.52, 6.3, 9.67], [-2.52, 3.77, 9.67], [0.0, 7.56, 10.84], [2.52, 7.56, 12.14], [1.26, 5.04, 12.14], [3.78, 5.04, 12.14], [0.01, 7.53, 13.41], [-0.0, 5.04, 14.73], [2.48, 6.31, 14.7], [-2.48, 3.76, 14.7], [0.07, 7.54, 15.95], [2.52, 7.55, 17.81], [1.23, 4.96, 17.28], [3.69, 5.14, 16.81], [-0.38, 8.43, 18.37], [1.01, 3.01, 31.18], [-1.01, 2.0, 30.43], [0.5, 1.5, 29.44], [-0.5, 3.51, 28.67], [0.5, 1.5, 26.85], [3.53, 5.53, 26.08], [1.01, 3.01, 25.06], [-1.01, 2.0, 24.29], [1.0, 3.01, 22.47], [-1.03, 2.01, 21.65], [0.47, 1.51, 20.71], [3.46, 5.51, 19.86], [-0.0, 10.06, 31.18], [3.02, 4.01, 30.43], [-0.5, 8.55, 29.44], [3.53, 5.53, 28.67], [-0.5, 8.55, 26.85], [-2.52, 7.54, 26.08], [0.0, 10.06, 25.06], [3.02, 4.02, 24.29], [-0.0, 10.06, 22.45], [3.02, 4.02, 21.72], [-0.48, 8.54, 20.71], [-2.52, 7.54, 19.93], [-1.01, 7.04, 31.18], [-3.02, 6.03, 30.43], [-1.51, 5.53, 29.44], [-2.52, 7.54, 28.67], [-1.51, 5.53, 26.85], [-3.53, 4.52, 26.08], [-1.01, 7.04, 25.06], [-3.02, 6.03, 24.29], [-1.0, 7.04, 22.47], [-3.02, 6.03, 21.72], [-1.52, 5.54, 20.78], [-3.46, 4.54, 19.86], [-2.02, 4.02, 31.18], [1.0, 8.04, 30.43], [2.52, 7.54, 29.44], [-3.53, 4.52, 28.67], [2.52, 7.54, 26.85], [0.5, 6.53, 26.08], [-2.01, 4.02, 25.06], [1.01, 8.05, 24.29], [-2.02, 4.0, 22.46], [1.02, 8.04, 21.65], [2.52, 7.54, 20.62], [0.51, 6.46, 19.86], [2.01, 6.03, 31.18], [-0.0, 5.02, 30.43], [1.51, 4.52, 29.44], [0.5, 6.53, 28.67], [1.51, 4.52, 26.85], [-0.5, 3.51, 26.08], [2.02, 6.03, 25.06], [-0.0, 5.02, 24.3], [2.02, 6.04, 22.47], [-0.0, 5.02, 21.72], [1.51, 4.51, 20.78], [-0.52, 3.59, 19.86]], "relaxed_positions_A": [[-2.52, 7.56, 7.22], [-3.77, 5.03, 7.34], [-1.25, 5.04, 7.34], [-0.0, 2.52, 8.2], [-5.03, 5.04, 9.67], [-2.52, 6.3, 9.67], [2.52, 3.77, 9.67], [0.0, 2.52, 10.84], [2.52, 2.52, 12.14], [-3.78, 5.04, 12.14], [-1.26, 5.04, 12.14], [-0.0, 2.55, 13.4], [5.04, 5.04, 14.54], [-2.5, 6.29, 14.62], [2.49, 3.78, 14.62], [-0.07, 2.56, 15.98], [2.52, 2.52, 17.09], [-3.73, 4.94, 16.86], [-1.25, 5.08, 17.29], [0.4, 1.62, 18.44], [-2.52, 2.52, 7.22], [1.27, 5.03, 7.34], [3.79, 5.04, 7.34], [-0.0, 7.55, 8.2], [0.0, 5.04, 9.67], [2.52, 6.3, 9.67], [-2.52, 3.77, 9.67], [0.0, 7.56, 10.84], [2.52, 7.56, 12.14], [1.26, 5.04, 12.14], [3.78, 5.04, 12.14], [0.0, 7.52, 13.4], [-0.0, 5.04, 14.72], [2.5, 6.3, 14.67], [-2.5, 3.77, 14.67], [0.07, 7.51, 15.98], [2.52, 7.55, 17.55], [1.25, 4.99, 17.28], [3.73, 5.12, 16.86], [-0.4, 8.44, 18.44], [1.0, 3.01, 31.3], [-1.01, 2.0, 30.55], [0.5, 1.5, 29.56], [-0.5, 3.52, 28.79], [0.5, 1.5, 26.97], [3.53, 5.53, 26.2], [1.01, 3.01, 25.18], [-1.01, 2.01, 24.42], [1.0, 3.01, 22.58], [-1.02, 2.02, 21.75], [0.48, 1.51, 20.8], [3.46, 5.52, 19.94], [-0.0, 10.07, 31.3], [3.02, 4.02, 30.55], [-0.5, 8.55, 29.56], [3.53, 5.53, 28.79], [-0.5, 8.56, 26.97], [-2.52, 7.55, 26.2], [-0.0, 10.07, 25.18], [3.02, 4.02, 24.42], [-0.0, 10.07, 22.54], [3.02, 4.02, 21.8], [-0.48, 8.55, 20.8], [-2.52, 7.55, 20.02], [-1.01, 7.04, 31.3], [-3.02, 6.03, 30.55], [-1.51, 5.53, 29.56], [-2.52, 7.55, 28.79], [-1.51, 5.53, 26.97], [-3.53, 4.53, 26.2], [-1.01, 7.04, 25.18], [-3.02, 6.04, 24.42], [-1.0, 7.05, 22.58], [-3.02, 6.04, 21.8], [-1.5, 5.56, 20.87], [-3.47, 4.54, 19.94], [-2.02, 4.02, 31.3], [1.0, 8.05, 30.55], [2.52, 7.55, 29.56], [-3.53, 4.52, 28.79], [2.52, 7.55, 26.97], [0.5, 6.54, 26.2], [-2.01, 4.02, 25.18], [1.01, 8.05, 24.42], [-2.01, 4.02, 22.58], [1.02, 8.04, 21.75], [2.52, 7.55, 20.82], [0.55, 6.49, 19.92], [2.01, 6.04, 31.3], [-0.0, 5.03, 30.55], [1.51, 4.52, 29.56], [0.5, 6.54, 28.79], [1.51, 4.53, 26.97], [-0.5, 3.52, 26.2], [2.01, 6.04, 25.18], [-0.0, 5.03, 24.42], [2.01, 6.04, 22.58], [-0.0, 5.03, 21.79], [1.5, 4.5, 20.87], [-0.55, 3.57, 19.92]], "largest_force_eV_per_A": 0.066}, "run_times": ["structure search with the learned potential PET-MAD and D3 (100 atoms): 225 s on 16 vCPUs (AMD EPYC).", "r²SCAN+rVV10 relaxation of a slab in our DFT code, 5 runs (40 to 100 atoms): 43 to 199 s each on 16 vCPUs (AMD EPYC, Intel Xeon).", "r²SCAN+rVV10 single point of a slab in our DFT code, 5 runs (40 to 100 atoms): 44 to 510 s each on 16 vCPUs (AMD EPYC, Intel Xeon)."]}